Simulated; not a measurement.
{"formula": "KMgF3", "space_group": "Pm-3m", "property": "the elastic constants, and the bulk, shear and Young's moduli", "method": {"name": "small strains, starting from the crystal as relaxed in rev-vdW-DF2", "program": "VASP 6.6.1", "run_in": "rev-vdW-DF2", "as_run": ["VASP strained the relaxed crystal, in rev-vdW-DF2."], "in_general": "The cell is strained slightly along each independent direction, its atoms are relaxed, and the elastic constants are read from the stresses, in the ground state's own method and magnetic order. The moduli are Hill's means for a dense polycrystal at 0 K. They say how a perfect crystal gives at first, and nothing of when it yields or breaks. Our DFT code, VASP or ABINIT gives the forces and stresses, and our own scripts fit the constants to them. Outside our DFT code they also relax the atoms, and they correct VASP's stress for its cutoff."}, "notes": ["VASP strained the relaxed crystal, in rev-vdW-DF2."], "values": {"bulk_modulus_in_GPa": 71, "shear_modulus_in_GPa": 47, "Young's_modulus_in_GPa": 116}, "structure": {"cell": {"a": 4.011}, "sites": [["K", "1a", 0, 0, 0], ["Mg", "1b", 0.5, 0.5, 0.5], ["F", "3c", 0, 0.5, 0.5]], "relaxed_in": "rev-vdW-DF2", "starting_structure": "a measured one from the Crystallography Open Database"}, "notes_on_the_results": {"notes": ["Elastic constants in GPa (atoms relaxed under strains of about 1%): C₁₁ = 135, C₁₂ = 39.1, C₄₄ = 46.7.", "A polycrystal, by Hill's mean: bulk modulus 71.0 GPa, shear modulus 47.2 GPa, Young's modulus 116 GPa, Poisson's ratio 0.23."]}, "run_times": {"this_calculation": ["The learned potential PET-OMat, finite-difference Hessian to precondition DFT's relaxation, 2 runs (5 atoms): 1 s each on 4 vCPUs (Intel Xeon).", "VASP, rev-vdW-DF2 relaxation in a fixed cell for the elastic constants, 2 runs (5 atoms, 7×7×7 k-mesh, 1 step): 36 to 37 s each on 16 vCPUs (AMD EPYC).", "Together these used 20 vCPU-minutes."]}}